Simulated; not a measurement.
{"material": "amorphous SiO₂/largely crystalline HfO₂ with an oxide layer of 50% La and 50% Sr", "family": "dipole layers between amorphous silica and largely crystalline hafnia", "design": {"dopant": "La", "codopant": "Sr", "share": 50}, "added_cations_1e14_per_cm2": {"La": 3.63, "Sr": 3.63}, "method": "Learned potentials made this structure. NEP89 quenched the two films, and PET-MAD relaxed them, and then, with every mass set to 25 u, melted the middle of the stack at 5000 K, held it at 3200 K for 4.5 ps, cooled it to 1400 K in 9 ps and then to 100 K, and relaxed it. r²SCAN at 500 eV (PAW, Γ point, dipole correction) then relaxed it for up to 12 steps, towards 0.12 eV/Å. Atoms tagged 0 stayed where the potentials put them, and those tagged 2 moved as one body. The undoped stacks' and crystalline oxides' values were calculated beforehand in the DFT code, with the same PAW files. A threshold shift is the vacuum step of a blank, which is the same stack with a layer of HfO₂, less this stack's.", "check_against_measurements": "This method missed its check: for six elements, differences between mean shifts were 0.32 V off, where 0.25 was allowed and predicting no change gives 0.44. That supports a large change's direction, and not its size. The other quantities are unchecked. Measured with Sr alone, in other stacks: the most negative of five caps of unknown dose (Kirsch et al., Applied Physics Letters, 2008), whose shifts were 0.25 to 0.6 V in size (Sivasubramani et al., VLSI Symposium 2007).", "limits": "There is no silicon channel, gate metal or fixed charge, and the layer was put at the interface by hand. The potentials have no explicit long-range electrostatics. PET-MAD's energies favour large dipoles more than r²SCAN's do, so it probably exaggerates differences between layers. The slab's free faces can set its gap. The melt's height is fixed by an assumed volume for each oxide, which the added thickness mostly repeats.", "note": "This is one small glass. Its step scatters from glass to glass by 0.6 to 1.2 V, depending on the layer, so only the mean of many is a prediction. A state's shares are as the DFT code divides it among the atoms, and another division would give other shares.", "zero_of_the_shifts": "The blank only adds HfO₂ to HfO₂, which should shift nothing, yet its vacuum step lies 0.26 ± 0.05 V from that of the stack with no layer, for an unknown cause. So the zero of these shifts is unsure by about that much, and those from the blank were mostly more negative than the measured ones.", "threshold_shift_of_all_cells_V": {"mean": -0.976, "standard_error": 0.083, "cells": 127, "mean_from_the_stack_with_no_layer": -0.716}, "r2SCAN": {"vacuum_step_hafnia_less_silica_eV": 0.492, "slab_gap_eV": 3.617, "highest_filled_state_shares": {"O": 0.95, "Si": 0.0, "Hf": 0.05, "Sr": 0.0, "La": 0.0}, "lowest_empty_state_shares": {"O": 0.5, "Si": 0.18, "Hf": 0.0, "Sr": 0.01, "La": 0.32}, "threshold_shift_V": -1.508, "largest_force_left_eV_per_angstrom": 0.153, "dopants": {"La": {"effective_coordination_number": 4.99, "oxygen_bond_angstrom": 2.392, "share_of_its_oxygens_on_Si": 0.41, "share_of_its_oxygens_on_Hf": 0.65}, "Sr": {"effective_coordination_number": 5.18, "oxygen_bond_angstrom": 2.554, "share_of_its_oxygens_on_Si": 0.85, "share_of_its_oxygens_on_Hf": 0.5}}, "Si_O_Si_bridges": 39, "oxygens_on_one_Si": 18, "O_O_bonds": 0}, "structure_from_the_learned_potentials": {"cell_angstrom": [10.5, 10.5, 30.0], "elements": "O Si O O O Si Si Si Si O O Si O O O O Si O O O O O O Si O Si O O O O O Si O O O O Si O O Si O O Si O Si Si O O O Si Si Si Si O Si Si O Si O O O Si Si O O O O O O O O O O Hf O O O Hf Hf Hf O O O Hf O O O O Hf Hf Hf Hf O Hf Hf O O O O O Hf Hf O O O Hf Hf Hf O O O O O O O Hf O O O O O O O Hf O O Hf Hf Hf O O Hf O O O O Hf O O O O O O Hf Sr O La O O Sr O O Sr O O Sr La La O La O O", "tags": "100111011111110000011000110101110111101010111000010100011101000001110001222211122121211111112122112221212221222211121112211212122111221122112212111111111111111111", "positions_angstrom": [[3.908, 1.075, 14.16], [4.524, 10.298, 6.158], [1.972, 4.996, 6.704], [3.232, 10.428, 10.174], [2.374, 5.323, 11.18], [7.153, 8.101, 16.007], [3.104, 3.962, 7.274], [9.956, 6.373, 12.379], [5.535, 1.05, 13.852], [1.273, 8.612, 10.407], [6.306, 4.14, 15.476], [1.944, 9.919, 11.121], [1.149, 0.689, 14.394], [9.477, 4.806, 12.359], [4.598, 0.019, 7.796], [3.506, 0.895, 5.495], [0.924, 6.164, 7.169], [7.426, 4.479, 6.551], [9.435, 8.549, 8.868], [0.941, 6.38, 13.033], [8.92, 10.194, 12.599], [1.912, 10.171, 7.099], [0.801, 6.593, 8.738], [9.848, 1.529, 6.502], [8.882, 7.19, 13.228], [6.591, 2.771, 16.256], [3.828, 8.836, 5.934], [6.376, 1.398, 15.248], [4.62, 3.964, 6.607], [3.056, 9.401, 15.201], [4.578, 6.318, 10.358], [0.117, 7.701, 9.7], [3.237, 8.404, 8.452], [7.106, 9.176, 18.908], [9.636, 3.346, 14.506], [5.889, 10.046, 13.332], [2.554, 0.029, 14.15], [7.57, 10.186, 7.751], [3.646, 4.028, 18.848], [2.565, 8.672, 6.978], [0.715, 0.458, 11.161], [9.697, 3.078, 6.909], [10.187, 3.456, 13.009], [5.399, 8.852, 9.784], [5.817, 7.367, 10.426], [2.15, 1.126, 6.378], [9.974, 0.565, 7.815], [9.91, 5.659, 6.785], [6.497, 2.114, 7.138], [3.667, 4.94, 10.286], [7.138, 0.727, 6.568], [9.638, 0.668, 11.519], [8.919, 4.444, 7.257], [8.658, 4.427, 8.875], [4.135, 9.626, 9.081], [7.308, 4.987, 9.643], [6.021, 2.164, 12.804], [2.09, 5.192, 12.79], [6.092, 4.233, 8.753], [2.588, 9.717, 12.608], [2.488, 2.455, 7.274], [8.942, 10.105, 8.633], [6.124, 3.7, 7.21], [1.508, 7.546, 6.495], [8.492, 1.073, 5.723], [7.034, 6.595, 9.606], [8.767, 0.398, 10.096], [9.854, 6.908, 10.858], [3.309, 4.565, 8.739], [6.03, 0.002, 5.622], [0.724, 1.404, 5.645], [4.338, 3.628, 10.913], [3.536, 2.645, 22.687], [5.286, 3.762, 22.969], [0.04, 5.172, 22.487], [5.28, 5.132, 24.438], [1.816, 6.153, 16.522], [7.062, 0.038, 20.38], [7.014, 5.384, 20.396], [7.039, 1.178, 24.078], [7.037, 10.422, 22.496], [8.767, 9.181, 20.849], [1.785, 10.382, 24.45], [5.248, 2.641, 19.318], [7.034, 7.896, 22.679], [5.3, 9.163, 20.8], [1.806, 9.594, 20.766], [6.272, 7.643, 11.95], [8.715, 7.795, 18.904], [3.668, 10.415, 20.365], [10.496, 5.33, 20.264], [1.783, 2.839, 18.873], [3.525, 5.172, 22.487], [8.561, 2.68, 19.085], [8.79, 3.76, 22.971], [8.783, 5.135, 24.439], [8.801, 1.203, 20.457], [5.771, 8.38, 16.83], [8.792, 10.383, 24.448], [5.287, 10.383, 24.451], [5.284, 9.013, 22.978], [3.558, 5.449, 20.304], [3.533, 10.421, 22.495], [10.299, 6.433, 18.475], [0.039, 2.645, 22.689], [3.53, 6.424, 24.072], [1.787, 3.763, 22.975], [10.423, 10.363, 20.29], [0.038, 10.423, 22.491], [0.033, 7.897, 22.682], [5.29, 2.325, 24.498], [1.779, 7.576, 24.502], [6.886, 1.398, 18.879], [5.246, 6.538, 20.616], [3.357, 1.479, 19.076], [3.538, 1.176, 24.078], [7.852, 9.396, 15.188], [8.784, 3.952, 20.803], [6.95, 3.914, 19.009], [1.789, 2.325, 24.505], [5.284, 7.573, 24.5], [9.605, 2.203, 12.082], [5.238, 4.004, 20.878], [7.032, 6.426, 24.067], [0.499, 1.341, 19.064], [7.029, 5.171, 22.483], [5.406, 7.9, 18.994], [8.785, 9.013, 22.975], [0.039, 1.174, 24.079], [5.273, 1.186, 20.741], [1.784, 6.45, 20.227], [7.548, 8.765, 13.287], [7.041, 2.646, 22.684], [8.78, 7.575, 24.499], [6.971, 6.606, 18.794], [1.722, 3.894, 20.702], [1.782, 9.013, 22.975], [3.532, 7.896, 22.688], [6.599, 7.338, 14.617], [3.889, 6.561, 18.433], [1.783, 5.133, 24.449], [8.788, 2.326, 24.505], [8.813, 6.488, 20.537], [0.033, 6.427, 24.072], [9.401, 0.954, 15.183], [5.245, 2.582, 17.202], [5.983, 2.3, 10.656], [8.396, 7.483, 16.83], [7.136, 4.284, 11.057], [4.585, 0.102, 16.772], [10.309, 3.88, 18.719], [3.821, 9.29, 18.684], [7.096, 5.065, 13.465], [10.29, 9.135, 18.706], [3.337, 5.489, 13.743], [4.205, 7.827, 13.771], [1.796, 7.788, 18.202], [10.452, 4.93, 16.549], [1.816, 3.458, 16.971], [3.716, 4.812, 16.567], [8.116, 2.607, 16.899], [1.294, 3.759, 12.985]]}, "structure_after_r2SCAN": {"cell_angstrom": [10.5, 10.5, 30.0], "elements": "O Si O O O Si Si Si Si O O Si O O O O Si O O O O O O Si O Si O O O O O Si O O O O Si O O Si O O Si O Si Si O O O Si Si Si Si O Si Si O Si O O O Si Si O O O O O O O O O O Hf O O O Hf Hf Hf O O O Hf O O O O Hf Hf Hf Hf O Hf Hf O O O O O Hf Hf O O O Hf Hf Hf O O O O O O O Hf O O O O O O O Hf O O Hf Hf Hf O O Hf O O O O Hf O O O O O O Hf Sr O La O O Sr O O Sr O O Sr La La O La O O", "tags": "100111011111110000011000110101110111101010111000010100011101000001110001222211122121211111112122112221212221222211121112211212122111221122112212111111111111111111", "positions_angstrom": [[3.755, 1.044, 13.811], [4.524, 10.298, 6.158], [1.972, 4.996, 6.704], [3.172, 10.396, 10.149], [2.37, 5.159, 11.164], [6.811, 7.386, 15.75], [3.104, 3.962, 7.274], [9.908, 6.425, 12.423], [5.373, 0.879, 13.649], [1.22, 8.567, 10.378], [5.945, 3.804, 15.467], [1.869, 9.868, 11.102], [1.094, 0.474, 14.36], [9.273, 4.909, 12.591], [4.598, 0.019, 7.796], [3.506, 0.895, 5.495], [0.924, 6.164, 7.169], [7.426, 4.479, 6.551], [9.435, 8.549, 8.868], [0.948, 6.323, 12.922], [8.759, 10.294, 12.659], [1.912, 10.171, 7.099], [0.801, 6.593, 8.738], [9.848, 1.529, 6.502], [9.094, 7.51, 13.23], [6.221, 2.389, 16.149], [3.828, 8.836, 5.934], [6.187, 1.1, 15.055], [4.62, 3.964, 6.607], [3.187, 9.336, 15.068], [4.566, 6.305, 10.385], [0.063, 7.65, 9.714], [3.237, 8.404, 8.452], [6.487, 8.505, 18.501], [9.312, 3.039, 14.358], [5.747, 9.891, 13.125], [2.533, -0.091, 14.057], [7.57, 10.186, 7.751], [3.041, 3.316, 18.548], [2.565, 8.672, 6.978], [0.616, 0.394, 11.19], [9.697, 3.078, 6.909], [9.936, 3.417, 12.936], [5.402, 8.835, 9.723], [5.826, 7.349, 10.343], [2.15, 1.126, 6.378], [9.974, 0.565, 7.815], [9.91, 5.659, 6.785], [6.497, 2.114, 7.138], [3.696, 4.894, 10.288], [7.138, 0.727, 6.568], [9.533, 0.661, 11.528], [8.919, 4.444, 7.257], [8.658, 4.427, 8.875], [4.135, 9.626, 9.081], [7.312, 4.979, 9.625], [5.962, 2.04, 12.677], [1.965, 5.035, 12.746], [6.092, 4.233, 8.753], [2.504, 9.553, 12.547], [2.488, 2.455, 7.274], [8.942, 10.105, 8.633], [6.124, 3.7, 7.21], [1.508, 7.546, 6.495], [8.492, 1.073, 5.723], [6.997, 6.565, 9.476], [8.696, 0.36, 10.085], [9.794, 6.802, 10.834], [3.309, 4.565, 8.739], [6.03, 0.002, 5.622], [0.724, 1.404, 5.645], [4.43, 3.606, 10.882], [2.953, 1.863, 22.386], [4.703, 2.979, 22.667], [-0.544, 4.389, 22.185], [4.696, 4.35, 24.136], [1.205, 5.633, 16.26], [6.467, -0.692, 20.069], [6.466, 4.654, 20.125], [6.456, 0.396, 23.776], [6.454, 9.64, 22.195], [8.189, 8.434, 20.497], [1.202, 9.6, 24.148], [4.667, 1.959, 19.02], [6.451, 7.113, 22.378], [4.75, 8.405, 20.502], [1.213, 8.897, 20.367], [6.416, 7.635, 11.784], [8.17, 7.115, 18.702], [3.102, 9.691, 20.038], [9.962, 4.668, 20.056], [1.165, 2.184, 18.567], [2.942, 4.39, 22.185], [8.099, 1.962, 18.894], [8.207, 2.978, 22.67], [8.2, 4.353, 24.137], [8.178, 0.466, 20.27], [5.309, 7.407, 16.402], [8.209, 9.6, 24.147], [4.704, 9.601, 24.15], [4.701, 8.231, 22.677], [2.984, 4.704, 20.04], [2.95, 9.639, 22.193], [9.784, 5.867, 18.34], [-0.544, 1.863, 22.388], [2.947, 5.641, 23.771], [1.204, 2.98, 22.674], [9.818, 9.699, 19.975], [-0.545, 9.641, 22.189], [-0.55, 7.115, 22.38], [4.707, 1.543, 24.196], [1.196, 6.794, 24.2], [6.36, 0.675, 18.542], [4.682, 5.792, 20.319], [2.663, 0.803, 18.894], [2.955, 0.394, 23.776], [7.336, 8.929, 15.282], [8.226, 3.223, 20.547], [6.397, 3.18, 18.786], [1.206, 1.543, 24.204], [4.701, 6.791, 24.198], [9.466, 2.272, 11.836], [4.635, 3.261, 20.586], [6.448, 5.644, 23.766], [-0.323, 0.778, 18.718], [6.446, 4.389, 22.181], [4.84, 7.123, 18.714], [8.202, 8.231, 22.673], [-0.544, 0.392, 23.777], [4.715, 0.446, 20.385], [1.259, 5.76, 20.016], [7.432, 8.649, 13.257], [6.458, 1.864, 22.383], [8.197, 6.793, 24.197], [6.467, 5.915, 18.539], [1.148, 3.181, 20.425], [1.199, 8.231, 22.674], [2.949, 7.114, 22.386], [6.529, 6.868, 14.202], [3.315, 5.854, 18.145], [1.2, 4.351, 24.147], [8.205, 1.544, 24.203], [8.237, 5.774, 20.319], [-0.551, 5.645, 23.77], [9.41, 0.71, 15.233], [4.807, 2.022, 16.935], [6.055, 2.222, 10.537], [8.01, 6.672, 16.549], [7.169, 4.23, 11.008], [5.024, -0.625, 16.68], [9.748, 3.308, 18.507], [3.377, 8.623, 18.342], [6.643, 4.539, 13.378], [9.691, 8.53, 18.374], [3.194, 5.179, 13.761], [4.063, 7.553, 13.826], [1.268, 7.196, 18.014], [9.76, 4.47, 16.402], [1.148, 2.846, 16.698], [3.064, 4.218, 16.27], [7.758, 2.184, 16.759], [1.046, 3.683, 12.932]]}, "run_times": ["melt and quench of 2 cells with the learned potential PET-MAD, 64 runs (162 atoms): 2,197 to 5,242 s each on 4 vCPUs (AMD EPYC, Intel Xeon).", "r²SCAN relaxation, 128 runs (162 atoms): 117 to 1,333 s each on 16 vCPUs (AMD EPYC, Intel Xeon).", "HSE06 single point, 4 runs (162 atoms): 443 to 691 s each on 16 vCPUs (AMD EPYC)."]}